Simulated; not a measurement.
{"formula": "ZnSb", "space_group": "Pbca", "property": "sound speeds, the Debye temperature, and rough estimates of the thermal conductivity", "method": {"name": "Christoffel's equation for sound, starting from the crystal as relaxed in revPBE+D3", "program": "dft", "run_in": "revPBE+D3", "by_quantity": ["Debye temperature, longitudinal speed of sound, transverse speed of sound: revPBE+D3, from the elastic constants"], "in_general": "The elastic constants, from strained cells in the ground state's own method, give the speeds and the Debye temperature. Cahill's model gives the conductivity of a glass, and Slack's formula a rough one for the crystal, with no scattering calculated and the anharmonicity guessed from Poisson's ratio. In our test on 51 measured crystals, with r²SCAN's elastic constants, Slack's was typically off by a factor of 2.6, either way. The ground state's own program gives the stresses. Our own scripts fit the elastic constants to them, and apply the published formulas."}, "structure": {"cell": {"a": 6.129, "b": 7.642, "c": 7.993}, "sites": [["Zn", "8c", 0.045, 0.1083, 0.1286], ["Sb", "8c", 0.1444, 0.5852, 0.8899]], "relaxed_in": "revPBE+D3", "starting_structure": "a measured one from the Crystallography Open Database"}, "values": {"longitudinal_sound_speed_of_a_polycrystal_in_km/s": 3.88, "shear_sound_speed_of_a_polycrystal_in_km/s": 2.15, "Debye_mean_of_the_sound_speeds_in_km/s": 2.38, "highest_sound_speed_in_any_direction_in_km/s": 4.11, "lowest_sound_speed_in_any_direction_in_km/s": 1.61, "acoustic_impedance_of_a_polycrystal_in_MRayl": 25.8, "Debye_temperature_from_the_elastic_constants_in_K": 248, "least_lattice_thermal_conductivity_at_300_K_by_Cahill's_model_in_W/(m_K)": 0.53, "lattice_thermal_conductivity_at_300_K_by_Slack's_formula_in_W/(m_K)": 2.5}, "notes_on_the_results": {"notes": ["Sound, from the elastic constants by the DFT code's revPBE+D3: in a polycrystal 3.88 km/s lengthwise and 2.15 in shear, from a bulk modulus of 59.1 GPa, a shear modulus of 30.7 GPa and a density of 6.64 g/cm³. Its acoustic impedance is 25.8 MRayl.", "The three waves' speeds in km/s are 3.85, 2.56 and 2.27 along a; 4.06, 2.27 and 1.61 along b; 3.91, 2.56 and 1.61 along c. Over all directions they range from 1.61 to 4.11.", "Debye temperature: 248 K, from a mean speed of 2.38 km/s, which is over the single crystal's directions and weights the slowest waves most.", "Cahill's model gives 0.53 W/(m K) at 300 K for the conductivity that its lattice would have as a glass, which is roughly the least that it could have.", "Slack's formula gives 2.5 W/(m K) at 300 K, for 16 atoms in the primitive cell and a Grüneisen parameter of 1.65, which is only guessed from Poisson's ratio, 0.28. No scattering of phonons was calculated."]}, "run_times": {"this_calculation": ["revPBE+D3 relaxation in a fixed cell for the elastic constants, 7 runs (16 atoms, 891 k-points): from 43 s (3 steps) to 2.9 min (6 steps) on 16 vCPUs (AMD EPYC), summing to 15 min.", "revPBE+D3 single point for the elastic constants (16 atoms, 891 k-points): 16 s on 16 vCPUs (AMD EPYC).", "Together these used 4.0 vCPU-hours."]}}